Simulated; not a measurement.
{"formula": "AgZn(SeO4)2", "space_group": "C2/m", "property": "Bader charges", "method": {"name": "r²SCAN, with Bader's analysis of the density", "program": "our DFT code", "known_error": "In our tests on over 100 crystals, our DFT code's and VASP's mean charges of an element differed by 0.01 e in the median, and by about 0.3 e at most, in perchlorates, where our DFT code's match a calculation with all the electrons."}, "notes": ["Sites are numbered by element in the order of the structure's list, and are given only where an element's atoms differ by 0.05 e or more.", "A Bader charge is not an oxidation state: in a salt it's usually smaller, and in an alloy it also counts how the atoms share the space.", "Our own script averages the atoms' charges, and gives any maximum of the density on a bond between two like atoms of a non-metal or metalloid to those atoms.", "The remaining notes are on the crystal's structure and ground state.", "r²SCAN can choose the wrong magnetic order, or give one to a crystal that really has none."], "caution": "The crystal's structure or ground state is in some doubt; see the notes after the results.", "values": {"mean_charges_e": {"Ag": 1.16, "Zn": 1.49, "Se": 2.97, "O": -1.07}, "charges_of_unlike_sites_e": {"O1": -1.09, "O2": -1.01, "O3": -1.1}, "mean_basin_volumes_Å3": {"Ag": 15.6, "Zn": 8.6, "Se": 8.5, "O": 14.7}}, "structure": {"cell": {"a": 8.257, "b": 5.569, "c": 6.933, "beta": 92.29}, "sites": [["Ag", "2a", 0, 0, 0], ["Zn", "2c", 0, 0, 0.5], ["Se", "4i", 0.3505, 0, 0.2685], ["O", "4i", 0.2379, 0, 0.4558], ["O", "4i", 0.2524, 0, 0.0556], ["O", "8j", 0.0315, 0.2582, 0.7251]], "relaxed_in": "r²SCAN", "starting_structure": "a calculated one, made by putting other elements into a structure from the Materials Project or the Crystallography Open Database and relaxing it with the learned potential PET-OMat"}, "ground_state": {"method": "r²SCAN", "program": "our DFT code", "energy_above_hull_meV_per_atom": 17, "magnetic_order": "antiferromagnetic"}, "notes_on_the_results": {"notes": ["The remaining notes are on the crystal's structure and ground state.", "Without a U, the gap in r²SCAN of a compound with moments on an open d shell can be several times too narrow."]}, "run_times": {"this_property": ["Our DFT code, r²SCAN single point with Bader charges (24 atoms, 144 k-points, spin-polarised): 59 s on 16 vCPUs (AMD EPYC)."]}}